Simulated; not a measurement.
{"formula": "AgI", "space_group": "P6_3mc", "property": "relaxed structure and ground state", "method": {"name": "AM05", "program": "VASP 6.6.1", "in_general": "The crystal is relaxed with density functional theory in VASP, a plane-wave PAW code, using AM05, a GGA functional, with spin. DFT starts from a learned potential's guess (PET-MAD or PET-OMat) where that lies near the starting structure, and from the starting structure too where the guess goes far. A few collinear magnetic orders are tried wherever a moment survives, and the relaxation keeps the starting symmetry unless such an order lowers it. All this is at 0 K, for perfectly ordered crystals, without zero-point energy, spin–orbit coupling, a Hubbard U or long-range dispersion forces. VASP gives the energies, forces and stresses, and our own optimiser moves the atoms and the cell, with the stress corrected for the finite cutoff.", "caveats": ["Spin–orbit coupling, which is left out, may narrow this gap. In our tests on 207 iodides, pooled over methods from PBE and r²SCAN to hybrids and G₀W₀, it took 0.2 eV off the gap in the median, and up to 0.5."]}, "structure": {"cell": {"a": 4.599, "c": 7.505}, "sites": [["Ag", "2b", "1/3", "2/3", 0], ["I", "2b", "1/3", "2/3", 0.3747]], "relaxed_in": "AM05", "starting_structure": "a measured one from the Crystallography Open Database", "before_relaxation": {"space_group": "P6_3mc", "cell": {"a": 4.59, "c": 7.52}, "sites": [["Ag", "2b", "1/3", "2/3", 0], ["I", "2b", "1/3", "2/3", 0.37]]}}, "values": {"volume_Å3_per_atom": 34.36, "density_g_per_cm3": 5.67, "formation_energy_eV_per_atom": -0.203, "band_gap_eV": 1.35, "least_direct_gap_eV": 1.35, "magnetic_order": "none"}, "measured": ["Measured at an unlisted temperature: a = 4.590 Å and c = 7.520 Å (Helmholz, The Journal of Chemical Physics, 1935; COD 1011025). Cells that old were often given in kX units, and so may be 0.2% too short. The relaxed volume is 0.2% larger. In the measured cell, the relaxed fractional coordinates put every atom within 0.02 Å of its measured place."], "notes_on_the_results": {"notes": ["Relaxed AgI: space group P6_3mc, 4 atoms in the primitive cell, 34.36 Å³ per atom, 5.67 g/cm³", "Neighbours: Ag has 4 I (1 at 2.81 and 3 at 2.82 Å) [AgI₄ tetrahedron]. I has 4 Ag (1 at 2.81 and 3 at 2.82 Å).", "Formation energy: −0.203 eV per atom, from fcc Ag (space group Fm-3m) and solid I₂ (space group Cmce).", "Magnetism: no moments survive from a start with parallel spins.", "Band gap (AM05): 1.35 eV, direct, at Γ. Spin–orbit coupling, which is left out, may narrow this gap. In our tests on 207 iodides, pooled over methods from PBE and r²SCAN to hybrids and G₀W₀, it took 0.2 eV off the gap in the median, and up to 0.5."]}, "run_times": {"this_calculation": ["The learned potential PET-MAD, first guess at the structure, which DFT may not use (4 atoms): 11 s on 4 vCPUs (AMD EPYC).", "VASP, AM05 single point, 2 runs (4 atoms): 22 s (48 k-points, spin-polarised, light settings) and 28 s (196 k-points) on 16 vCPUs.", "The learned potential PET-OMat, finite-difference Hessian to precondition DFT's relaxation (4 atoms): 8 s on 4 vCPUs (Intel Xeon).", "VASP, AM05 relaxation (4 atoms, 48 k-points, 4 steps): 82 s on 16 vCPUs (AMD EPYC).", "VASP, AM05 single point with band energies (4 atoms, 75 k-points, bands at 63 k-points): 39 s on 16 vCPUs (AMD EPYC).", "Together these used 47 vCPU-minutes."]}}